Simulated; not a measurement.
{"formula": "KCuHfS3", "space_group": "Cmcm", "property": "band gap", "method": {"name": "HSE06, without phonons or spin–orbit coupling, but for the values that name the coupling", "program": "dft", "known_error": "In our tests on nine compounds of Cu with an early transition metal, HSE06 was usually too wide, by 0.3 eV on average, and in two such oxides of Ag it was within 0.25."}, "notes": ["The change that spin–orbit coupling makes to the gap is from HSE06 made self-consistent with it.", "Coordinates of k are in the reciprocal axes of the conventional cell."], "structure": {"cell": {"a": 3.724, "b": 14.103, "c": 9.748}, "sites": [["K", "4c", 0, 0.2556, 0.25], ["Cu", "4c", 0, 0.5358, 0.25], ["Hf", "4a", 0, 0, 0], ["S", "4c", 0, 0.9378, 0.25], ["S", "8f", 0, 0.3794, 0.5517]], "relaxed_in": "r²SCAN", "starting_structure": "a calculated one from the Materials Project"}, "values": {"band_gap_eV": 1.64, "gap_type": "indirect", "valence_top_at": "Γ", "conduction_bottom_at": "zone-boundary point k = (0, 1, 0)", "least_direct_gap_eV": 1.69, "least_direct_gap_at": "Γ", "band_gap_with_spin_orbit_eV": 1.64, "least_direct_gap_with_spin_orbit_eV": 1.69}, "measured": ["The measured optical gap is about 1.7 eV, at an unstated temperature, by diffuse reflectance, on a powder, taken here to be of the form with space group Cmcm (Tassanov et al., Chemistry of Materials, 2026).", "A measured optical gap includes the effect of vibrations, which usually narrow it, by as much as 1 eV in the widest gaps. The exciton's binding lowers it too, and only some calculations include that. It can lie above a calculated one where the gap is indirect or forbidden, or where it is read from a Tauc plot, which depends on the kind of transition that is assumed.", "Measured: band gap 1.7 eV (powder, diffuse reflectance)."], "ground_state": {"method": "r²SCAN", "program": "dft", "energy_above_hull_meV_per_atom": 0, "band_gap_eV": 0.98, "band_gap_with_spin_orbit_eV": 0.98, "magnetic_order": "none"}, "run_times": {"this_property": ["HSE06 single point with band energies (12 atoms, 81 k-points, bands at 6 k-points): 34 s on 16 vCPUs (AMD EPYC).", "HSE06 single point (12 atoms, 20 k-points): 14 s on 16 vCPUs (AMD EPYC).", "HSE06+SOC single point (12 atoms, 20 k-points): 50 s on 16 vCPUs (AMD EPYC).", "Together these used 26 vCPU-minutes."]}}